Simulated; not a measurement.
{"formula": "Ba2SnO4", "space_group": "I4/mmm", "property": "point defect", "of": {"defect": "Sn on Ba's site"}, "method": {"name": "r²SCAN supercell at one k-point, searched from several starting structures in PBEsol, corrected for its size, and set against HSE06's band edges", "program": "VASP 6.6.1, with our DFT code for the band edges and the permittivity, and pydefect 0.10.1 for the correction", "known_error": "This sort of defect wasn't checked systematically, but donors' levels deeper than 0.1 eV were 0.4 eV from measured ones on average, and anion vacancies' 0.6 eV; formation energies were 0.5 eV off for Schottky and Frenkel pairs, nearly all in halides, and a like calculation of neutral oxygen vacancies was 0.8 eV off."}, "notes": ["Charges from +2 to 0 were calculated, in a supercell of 63 atoms whose images lie 11.1 Å apart. There, at one k-point, VASP relaxed nine defect structures with PBEsol, and then, with r²SCAN, the best at each charge that the defect held. A relaxation stops, often at its first step in the second functional, once it is predicted to gain under 4 meV more in the first or 8 meV in the second, and that gain is counted. One that runs out of steps may have up to 50 meV left. The size correction (after Kumagai and Oba) uses a static permittivity of 12.9 to 19.6 by axis.", "O₂ is taken as no richer than at 1000 K and 1 bar, and all else is at 0 K.", "Places off the site weren't searched at a charge of +2, and so small an ion may lie lower at one. Only the nearest neighbours are listed, so longer bonds may be left out. HSE06 often makes so wide a gap too narrow, by a few tenths of an eV or, in the widest, by over 2 eV, so levels may lie further from one edge or both than is given, and one just inside the true gap may be missed. The edges' error also passes into the formation energies of charged states, and of those with a shallow or localised carrier.", "The remaining notes are on the crystal's structure and ground state.", "The gap in r²SCAN is typically 20 to 30% too narrow, by our tests."], "caution": "Some of these results are doubtful; see the notes after them.", "structure": {"cell": {"a": 4.159, "c": 13.311}, "sites": [["Ba", "4e", 0, 0, 0.3538], ["Sn", "2a", 0, 0, 0], ["O", "4c", 0, 0.5, 0], ["O", "4e", 0, 0, 0.1552]], "relaxed_in": "r²SCAN", "starting_structure": "a measured one from the Crystallography Open Database"}, "values": {"host_band_gap_eV": 4.37, "stable_charges": null, "transition_levels": [{"charges": "+2/0", "above_valence_band_eV": null, "below_conduction_band_eV": null}], "formation_energy_with_fermi_level_at_valence_band_top_eV": {"+2": null, "+1": 0.34, "0": 1.82}, "formation_energy_with_fermi_level_in_mid_gap_eV": 1.82, "growth_for_these_energies": {"favours_the_defect": "most", "chemical_potentials_from_elements_at_0_K_eV": {"Sn": 0.0, "Ba": -2.74}, "in_equilibrium_with": ["elemental Sn", "solid Ba₃Sn₂O₇ from the Materials Project"]}, "opposite_growth": {"chemical_potentials_from_elements_at_0_K_eV": {"Sn": -5.04, "Ba": -4.42}, "in_equilibrium_with": ["O₂ gas at 1000 K and 1 bar", "solid BaO from the Materials Project"], "adds_to_formation_energy_eV": 3.37}}, "ground_state": {"method": "r²SCAN", "program": "our DFT code", "energy_above_hull_meV_per_atom": 0, "magnetic_order": "none"}, "notes_on_the_results": {"notes": ["Aligned by the mean electrostatic potential, HSE06's valence-band top lies 0.77 eV below r²SCAN's, and its conduction-band bottom 0.16 eV above r²SCAN's, whose gap is 3.44 eV with the supercell's settings. These values leave out spin–orbit coupling, which hardly changes the ground state's gap. Unless it is said below, a deep level stays put while those edges move, so its depth changes by that edge's shift.", "At a charge of +2, it has 6 O at 2.07 to 2.94 Å, where Ba had 9 O at 2.64 to 2.94 Å, and lies 0.7 Å off the site, and 2 O atoms have moved 0.8 Å towards the defect's site. At a charge of 0, it has 4 O at 2.36 Å, where Ba had 9 O at 2.64 to 2.94 Å, and lies 0.4 Å off the site.", "The following capture's numbers are only for information, and aren't settled, since the energy of one of its two charges isn't. At a charge of +2 the defect can capture an electron from the conduction-band bottom, which frees 2.82 eV. The atoms then move, by 8.0 amu^½ Å in mass-weighted distance, and give 1.61 eV to phonons, so the emission peaks at 1.22 eV. Of that relaxation, 0.37 eV is the correction for the cell's size, mostly for the ions' polarisation beyond it. The motion and its forces are only those within the cell. By the forces that set off that motion, the phonons' mean energy is 40 meV, and so the Huang–Rhys factor is 40. That makes the band 0.60 eV wide at half its height in the cold, and 0.74 eV at 300 K. The two states' parabolas cross 0.23 eV up, which is the classical barrier to capture without light. Any error in HSE06's gap passes into these energies. This capture is at the level (+2/+1), 1.55 eV above the valence-band top and 2.82 eV below the conduction-band bottom. That isn't among the levels above, since the state at a charge of +1 misses being stable by 0.03 eV where it comes nearest. In that state, with one unpaired electron and 38% of the atoms' spin on one Sn, it has 6 O at 2.16 to 2.77 Å, where Ba had 9 O at 2.64 to 2.94 Å, and lies 0.7 Å off the site.", "No run was made at a negative charge, since the search stops where PBEsol shows no level of the defect's own for more electrons, so such a state isn't ruled out.", "A separate search, for the crystal's doping limits, found this defect lower, with a formation energy at the valence-band top of −2.49 eV at a charge of +2. So which charges are stable isn't settled, nor is any level or energy that this undercuts.", "These numbers aren't settled, and are only for information. The charges that came out stable are +2 and 0. With the Fermi level at the valence-band top, the formation energy came out at −1.21 eV at a charge of +2. Counted from the valence-band top, the runs put the level (+2/0) at 1.52 eV."]}, "run_times": {"this_property": ["Our DFT code, r²SCAN single point (7 atoms, 72 k-points): 4 s on 4 vCPUs (Intel Xeon).", "Our DFT code, HSE06 single point with band energies (7 atoms, 75 k-points, bands at 4 k-points): 42 s on 16 vCPUs (Intel Xeon).", "Our DFT code, r²SCAN single point with band energies (7 atoms, 147 k-points, bands at 4 k-points): 4 s on 4 vCPUs (Intel Xeon).", "Our DFT code, r²SCAN DFPT Γ-point phonons, permittivity and Born charges with their ground state (7 atoms, 72 k-points, 72-point k-mesh for the field's response in a reduced basis): 4.4 min on 4 vCPUs (Intel Xeon).", "pydefect, finite-size charge corrections, 8 runs: 2 to 3 s each on 4 vCPUs (AMD EPYC), summing to 19 s.", "Its runs, timed or not, include those on the perfect crystal, and any on an element, but not those behind its hull of competing phases."]}}